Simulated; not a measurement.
{"formula": "SiC", "space_group": "P6_3mc", "property": "point defect", "of": {"defect": "As on Si's site", "site": ["Si", "2a", 0, 0, 0]}, "method": {"name": "HSE06 supercell at one k-point, with the atoms relaxed from where r²SCAN left them after a search in PBEsol, and corrected for its size, with r²SCAN's changes of energy in a larger supercell of 184 atoms", "program": "VASP 6.6.1, with our DFT code for the band gap and the permittivities, and pydefect 0.10.1 for the correction", "known_error": "Twenty donors' levels were 0.13 eV from measured ones on average, but the eight deeper than 0.1 eV were 0.3 off and the worst 1.2; those tests had no larger supercell and no relaxation in the hybrid."}, "notes": ["A DX centre isn't ruled out, since the search has missed that deep state of charge −1 in other such donors. Only the nearest neighbours are listed, so longer bonds may be left out. An element's sites are numbered in the order in which the structure lists them.", "The remaining notes are on the crystal's structure and ground state.", "A crystal with this formula and space group has been made, but this one began from another, predicted structure, and needn't have the same arrangement of atoms.", "The gap in r²SCAN is typically 20 to 30% too narrow, by our tests."], "caution": "Some of these results are doubtful; see the notes after them.", "structure": {"cell": {"a": 3.078, "c": 10.076}, "sites": [["Si", "2a", 0, 0, 0], ["Si", "2b", "1/3", "2/3", 0.2501], ["C", "2a", 0, 0, 0.1874], ["C", "2b", "1/3", "2/3", 0.4381]], "relaxed_in": "r²SCAN", "starting_structure": "a calculated one from the Alexandria database"}, "values": {"host_band_gap_eV": 3.14, "stable_charges": [1, 0], "further_charges_may_be_stable": true, "transition_levels": [{"charges": "+1/0", "above_valence_band_eV": 3.09, "below_conduction_band_eV": 0.05, "kind": "shallow donor"}]}, "measured": ["Measured on SiC (4H, P63mc): defect level below the conduction band 0.127 eV (for As, donor, cubic site).", "Measured on SiC (4H, P63mc): defect level below the conduction band 66.8 meV (for As, donor, hexagonal site).", "Measured on SiC (4H, P63mc): defect level below the conduction band 127 meV (for As, donor, cubic site)."], "ground_state": {"method": "r²SCAN", "program": "our DFT code", "energy_above_hull_meV_per_atom": 0, "magnetic_order": "none"}, "notes_on_the_results": {"notes": ["Charges from +1 to −1 were calculated, in a supercell of 96 atoms whose images lie 10.1 Å apart. There, at one mean-value k-point, away from Γ, VASP relaxed 16 defect structures with PBEsol, and then, with r²SCAN, the best at each charge that the defect held. A relaxation stops, often at its first step in the second functional, once it is predicted to gain under 4 meV more in the first or 8 meV in the second, and that gain is counted. One that runs out of steps may have up to 50 meV left. The size correction (after Kumagai and Oba) uses a static permittivity of 9.8 to 10.4 by axis. Each of two sites of Si had its own search through the charges. The numbers here are for the site Si1, on which the defect costs least in r²SCAN, to within 0.05 eV, at a charge of +1.", "VASP then relaxed the perfect cell and two of the defect's structures in HSE06, on the same lattice. The perfect cell's atoms hardly moved. The valence-band top is the perfect cell's highest level, moved by r²SCAN's step from its k-point to the true top, and the gap of 3.1 eV is HSE06's by our DFT code.", "With r²SCAN, VASP also relaxed the states that are stable or nearly so in a larger supercell, of 184 atoms whose images lie 13.0 Å apart, and corrected them likewise. That changed their energies by −0.01 eV at +1. HSE06 wasn't run in that cell, and its energies at those charges are given the same changes.", "As the Fermi level rises through the gap, the defect's charge goes from +1 to 0. (+1/0) is shallow: no deeper state of its electron was found, and a hydrogen-like model with a calculated band mass of 0.35 free-electron masses binds it by roughly 0.049 eV. No negative state was found to be stable in the gap.", "Counting from the valence-band top, the study from r²SCAN's energies, in the same gap, has (+1/0) shallow, about 0.049 eV from the conduction-band bottom by a hydrogen-like model.", "At a charge of +1, it has 4 C at 1.93 Å, where Si had 4 C at 1.88 Å.", "In HSE06 some of the charge is in a band at a charge of 0, so that state is left out.", "The defect's own relaxation in HSE06 gained 0.00 eV at +1.", "The levels on the other site are only for information, and are from r²SCAN's energies in the first supercell, counted from HSE06's valence-band top. On Si2 it costs as much in mid-gap, and has (+1/0) shallow, about 0.049 eV from the conduction-band bottom by a hydrogen-like model.", "These further numbers aren't settled. A state at a charge of 0 isn't counted, since some of the charge is in a band. If it is counted, then by HSE06's own states, at +1 and 0, (+1/0) lies 0.03 eV inside the conduction band. The energy of so spread an electron depends on the cell. At its one k-point, the perfect crystal's lowest empty level lies 0.43 eV above the conduction-band bottom, and the electron gains up to 0.13 eV by exchange with itself.", "A shallow level's depth isn't the hybrid's own, since the model takes its mass and permittivity from the study in r²SCAN. HSE06 often makes so wide a gap too narrow, by a few tenths of an eV or, in the widest, by over 2 eV, so levels may lie further from one edge or both than is given, and one just inside the true gap may be missed.", "The remaining notes are on the crystal's structure and ground state.", "Another structure of this formula is level with the crystal within the error of its estimate. The estimate rests on a stored DFT result in VASP's r²SCAN, shifted by a fit to the scale of our DFT code's r²SCAN. Only the shift depends on a structure that a learned potential relaxed."]}, "run_times": {"this_property": ["Our DFT code, r²SCAN single point (8 atoms, 192 k-points): 10 s on 4 vCPUs (Intel Xeon).", "Our DFT code, HSE06 single point with band energies (8 atoms, 192 k-points, bands at 2 k-points): 10 s on 16 vCPUs (Intel Xeon).", "Our DFT code, r²SCAN single point with band energies (8 atoms, 300 k-points, bands at 4 k-points): 7 s on 4 vCPUs (Intel Xeon).", "Our DFT code, r²SCAN DFPT Γ-point phonons, permittivity and Born charges with their ground state (8 atoms, 192 k-points, 192-point k-mesh for the density and further k-points of its own for the field's response): 13 s on 16 vCPUs (Intel Xeon).", "pydefect, finite-size charge corrections, 18 runs: 2 to 4 s each on 4 vCPUs (AMD EPYC), summing to 53 s.", "Its runs, timed or not, include those on the perfect crystal, and the semilocal search for the defect's structures."]}}